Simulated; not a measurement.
{"formula": "CaAu5In2", "space_group": "Immm", "property": "relaxed structure and formation energy", "method": {"name": "r²SCAN", "program": "dft", "known_error": "On alloys and other crystals with few anions or none in our tests, it missed measured formation enthalpies by 0.05 eV per atom and volumes by 1.5% on average. Its competing phases and elements may have used any of our builds. Put on one zero, their energies agreed within 0.13 meV per atom in nine of ten, but about one magnetic run in fifty ended in another state."}, "notes": ["DFT took every step of the relaxation. No distortion of lower symmetry was looked for, except any that an order of spins or orbitals brings, so the crystal may be unstable against one.", "The values with spin–orbit coupling rest on a further run, with no atom moved. All the others leave it out.", "The hull is built from a list of measured and predicted phases of these elements, in the same method. Most of those were relaxed by a learned potential and then loosely by DFT, which in a few left the potential's cell as it was.", "In our tests the cohesive energies of 22 transition metals missed by 0.4 eV per atom on average, and a compound carries its elements' errors in proportion.", "The states at the Fermi level are averaged over about 0.1 eV.", "A label such as Au1 counts that element's sites, in the structure's order.", "The formation energy is relative to fcc Ca, fcc Au and tetragonal In.", "Our list of phases has no other structure of this formula, so none was compared."], "caution": "Some of these results are doubtful; see the notes after them.", "values": {"formation_energy_eV_per_atom": -0.404, "energy_above_hull_meV_per_atom": 58, "cohesive_energy_eV_per_atom": 3.4, "band_gap_eV": 0.0, "states_at_fermi_level_per_eV_per_atom": 0.31, "unenhanced_sommerfeld_coefficient_mJ_per_K2_per_mol_of_atoms": 0.74, "density_g_per_cm3": 11.97, "volume_Å3_per_atom": 21.75, "magnetic_order": "none", "formation_energy_with_spin_orbit_eV_per_atom": -0.402, "band_gap_with_spin_orbit_eV": 0.0, "states_at_fermi_level_with_spin_orbit_per_eV_per_atom": 0.32, "dimensions_of_bonding": 3, "is_polar": false, "nearest_neighbours_Å": {"Au–In": 2.7, "Ca–Au": 3.14}, "neighbours": {"Ca": "10 Au (8 at 3.14 and 2 at 3.30 Å)", "Au1": "2 In at 2.91 Å, 8 Au at 2.92 Å and 2 Ca at 3.30 Å [cuboctahedron]", "Au2": "3 In (1 at 2.70 and 2 at 2.93 Å), 4 Au (1 at 2.88, 1 at 2.91 and 2 at 2.92 Å) and 2 Ca at 3.14 Å", "In": "7 Au (2 at 2.70, 1 at 2.91 and 4 at 2.93 Å)"}, "shortest_distances_of_other_pairs_Å": {"In–In": 3.94, "Ca–In": 4.0}, "lowest_mixture_of_other_formulas": [{"formula": "CaAu5In", "space_group": "I-4m2", "share_of_atoms": 0.486, "formation_energy_eV_per_atom": -0.465, "structure_is_by_analogy": true}, {"formula": "AuIn", "space_group": "Cmcm", "share_of_atoms": 0.278, "formation_energy_eV_per_atom": -0.28, "structure_is_from": "our own calculations"}, {"formula": "Ca4Au10In3", "space_group": "Cmce", "share_of_atoms": 0.236, "formation_energy_eV_per_atom": -0.668, "structure_is_from": "the Materials Project"}], "energy_above_that_mixture_meV_per_atom": 58}, "structure": {"cell": {"a": 4.166, "b": 6.61, "c": 12.637}, "sites": [["Ca", "2a", 0, 0, 0], ["Au", "2d", 0.5, 0, 0.5], ["Au", "8l", 0, 0.22, 0.3861], ["In", "4j", 0.5, 0, 0.2699]], "relaxed_in": "r²SCAN", "before_relaxation": {"source": "a guess, made by putting other elements into a known structure and scaling its cell", "space_group": "Immm", "cell": {"a": 4.372, "b": 7.079, "c": 11.498}, "sites": [["Ca", "2a", 0, 0, 0], ["Au", "2d", 0.5, 0, 0.5], ["Au", "8l", 0, 0.1941, 0.3755], ["In", "4j", 0.5, 0, 0.2599]]}}, "notes_on_the_results": {"notes": ["Started from a learned potential's guess instead, DFT relaxes the crystal into another form, which isn't clearly lower.", "No lower state came from starting with parallel spins."]}, "run_times": {"relaxation_and_ground_state": ["The learned potential PET-MAD, first guess at the structure, which DFT may not use (8 atoms): 9 s on 4 vCPUs (AMD EPYC).", "r²SCAN single point, 10 runs (8 atoms): from 7 s (200 k-points, light settings) to 19 s (480 k-points) on 4 vCPUs (AMD EPYC), summing to 2.0 min.", "r²SCAN relaxation, 2 runs (8 atoms): 15 s (243 k-points, 7 steps) and 16 s (240 k-points, 9 steps) on 16 vCPUs (AMD EPYC).", "r²SCAN relaxation (8 atoms, 80 k-points, 5 steps): 10 s on 4 vCPUs (AMD EPYC).", "r²SCAN single point with band energies (8 atoms, 240 k-points, bands at 210 k-points): 12 s on 16 vCPUs (AMD EPYC).", "r²SCAN single point with density of states (8 atoms, 135 k-points, 1,080-point k-mesh for the density of states): 11 s on 16 vCPUs (AMD EPYC).", "r²SCAN+SOC single point with density of states (8 atoms, 135 k-points, 1,080-point k-mesh for the density of states): 35 s on 16 vCPUs (AMD EPYC).", "Together these used 33 vCPU-minutes."]}}